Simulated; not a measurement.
{"formula": "MnPdAu", "space_group": "Cm", "property": "magnetic moments under pressure", "method": {"name": "r²SCAN, from cells of slightly less and more volume with the shape and atoms relaxed, at 0 K", "program": "dft", "known_error": "In our tests of r²SCAN on three strongly magnetic metals, the net moment's fall with pressure was within 12% of the measured one in two of them, but three times too small in YFe₂, and in 29 crystals whose d ln m/d ln V was 1 or more, another meta-GGA found no magnetic order in half, and typically differed by a factor of two in the rest."}, "notes": ["r²SCAN can give V, Cr or Mn moments that are too large, or that the real metal lacks, and may then make it far too soft. In one test, on ten metals in which a third or more of the atoms were of those elements and had at least 1 μB, three bulk moduli were 24 to 43% below the measured ones, and the rest within 18%.", "The values leave out spin–orbit coupling.", "The remaining notes are on the crystal's structure and ground state.", "r²SCAN can give a metal moments that are too large, or that the real one lacks, and can choose the wrong order.", "r²SCAN's large moments on Mn made several metals' volumes over 5% too large in our tests."], "caution": "The crystal's structure or ground state is in some doubt; see the notes after the results.", "structure": {"cell": {"a": 9.162, "b": 3.708, "c": 2.917, "beta": 107.52}, "sites": [["Mn", "2a", 0, 0, 0], ["Pd", "2a", 0.3473, 0, 0.3452], ["Au", "2a", 0.6684, 0, 0.6693]], "relaxed_in": "r²SCAN", "starting_structure": "a calculated one from the Alexandria database"}, "values": {"log_moment_slope_with_log_volume": 0.36, "hydrostatic_bulk_modulus_GPa": 141}, "ground_state": {"method": "r²SCAN", "program": "dft", "energy_above_hull_meV_per_atom": 28, "magnetic_order": "antiferromagnetic"}, "notes_on_the_results": {"notes": ["With 2% less and more volume (steps of 0.02 in ln V), and the shape and atoms relaxed, in the same magnetic order, the pressure changes by +2.97 and −2.67 GPa, which is a bulk modulus of 141 GPa. Each 1% of volume changes a by 0.34%, b by 0.25% and c by 0.41%, and the angles too.", "The integral of the spin density's size, which is 1.53 μB per atom, changes by −0.73% when squeezed and by +0.70% when stretched, so d ln m/d ln V is 0.36.", "The remaining notes are on the crystal's structure and ground state.", "The crystal's relaxation began in space group I4mm with 3 atoms in the primitive cell, and didn't keep that symmetry.", "The pattern of the opposed spins is in doubt, since the order that was lowest in rougher runs seems to lack a change of structure by which the ground state gained.", "Against the structure on which the magnetic orders were first compared, the lowest one's relaxation strains the crystal by up to 13.5%."]}, "run_times": {"this_property": ["r²SCAN relaxation in a fixed cell, 9 runs (6 atoms, 972 k-points, spin-polarised): from 27 s (2 steps) to 81 s (3 steps) on 16 vCPUs (Intel Xeon), summing to 6.4 min."]}}